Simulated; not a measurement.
{"formula": "LiBr", "space_group": "Fm-3m", "property": "relaxed structure and ground state", "method": {"name": "revPBE+D3", "program": "dft", "in_general": "The crystal is relaxed with density functional theory in a plane-wave PAW code, using revPBE+D3, with spin. That is revPBE, a GGA functional, with the D3(BJ) correction for dispersion forces. DFT starts from a learned potential's guess (PET-MAD or PET-OMat) where that lies near the starting structure, and from the starting structure too where the guess goes far. A few collinear magnetic orders are tried wherever a moment survives, and the relaxation keeps the starting symmetry unless such an order lowers it. All this is at 0 K, for perfectly ordered crystals, without zero-point energy, spin–orbit coupling or a Hubbard U."}, "structure": {"cell": {"a": 5.34}, "sites": [["Li", "4a", 0, 0, 0], ["Br", "4b", 0.5, 0.5, 0.5]], "relaxed_in": "revPBE+D3", "starting_structure": "a measured one from the Crystallography Open Database", "before_relaxation": {"space_group": "Fm-3m", "cell": {"a": 5.501}, "sites": [["Li", "4a", 0, 0, 0], ["Br", "4b", 0.5, 0.5, 0.5]]}}, "values": {"volume_Å3_per_atom": 19.03, "density_g_per_cm3": 3.79, "formation_energy_eV_per_atom": -1.636, "band_gap_eV": 5.52, "least_direct_gap_eV": 5.52, "magnetic_order": "none"}, "measured": ["Measured at an unlisted temperature: a = 5.501 Å (Wyckoff, Crystal Structures, volume 1, 1963; COD 9008664). The relaxed volume is 8.5% smaller."], "notes_on_the_results": {"notes": ["Relaxed LiBr: space group Fm-3m, 2 atoms in the primitive cell, 19.03 Å³ per atom, 3.79 g/cm³", "Neighbours: Li has 6 Br at 2.67 Å [LiBr₆ octahedron]. Br has 6 Li at 2.67 Å. The shortest Li–Li distance is 3.78 Å.", "Formation energy: −1.636 eV per atom, from bcc Li (space group Im-3m) and solid Br₂ (space group Cmce).", "Magnetism: no moments survive from a start with parallel spins.", "Band gap (revPBE+D3): 5.52 eV, direct, at Γ. The valence bands are as high at a point near k = (0.18, 0.18, 0), to within 0.01 eV. Here k is in the reciprocal axes of the conventional cell."]}, "run_times": {"this_calculation": ["revPBE+D3 single point, 2 runs (2 atoms): 1 s (6×6×6 k-mesh, spin-polarised) and 1 s (1,024 k-points) on 4 vCPUs (Intel Xeon).", "revPBE+D3 relaxation (2 atoms, 6×6×6 k-mesh, 3 steps): 1 s on 4 vCPUs (Intel Xeon).", "revPBE+D3 single point with band energies, 2 runs (2 atoms, 6×6×6 k-mesh): 1 s (bands at 69 k-points) and 1 s (bands at 9 k-points) on 4 vCPUs (Intel Xeon).", "s-dftd3, D3 dispersion energies at several volumes (2 atoms): 1 s on 4 vCPUs (AMD EPYC).", "Together these used 24 vCPU-seconds."]}}